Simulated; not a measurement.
{"material": "amorphous SiO₂/largely crystalline HfO₂ with an oxide layer of 75% Nd and 25% Sm", "family": "dipole layers between amorphous silica and largely crystalline hafnia", "design": {"dopant": "Sm", "codopant": "Nd", "share": 75}, "added_cations_1e14_per_cm2": {"Nd": 5.44, "Sm": 1.81}, "method": "Learned potentials made this structure. NEP89 quenched the two films, and PET-MAD relaxed them, and then, with every mass set to 25 u, melted the middle of the stack at 5000 K, held it at 3200 K for 4.5 ps, cooled it to 1400 K in 9 ps and then to 100 K, and relaxed it. r²SCAN in our DFT code at 500 eV (PAW, Γ point, dipole correction) then relaxed it for up to 12 steps, towards 0.12 eV/Å. Atoms tagged 0 stayed where the potentials put them, and those tagged 2 moved as one body. The undoped stacks' and crystalline oxides' values were calculated beforehand in our DFT code, with the same PAW files. A threshold shift is the vacuum step of a blank, which is the same stack with a layer of HfO₂, less this stack's. The learned potential is poor for open 4f shells, so it melted La in place of Nd, and only the DFT relaxation tells the two apart. There Nd is trivalent, with its 4f electrons held in the core, so their levels are left out of the gap. The learned potential is poor for open 4f shells, so it melted Y in place of Sm, and only the DFT relaxation tells the two apart. There Sm is trivalent, with its 4f electrons held in the core, so their levels are left out of the gap.", "check_against_measurements": "This method missed its check: for six elements, differences between mean shifts were 0.32 V off, where 0.25 was allowed and predicting no change gives 0.44. That supports a large change's direction, and not its size. The other quantities are unchecked. No measured shift was compared for Nd. No measured shift was compared for Sm.", "limits": "There is no silicon channel, gate metal or fixed charge, and the layer was put at the interface by hand. The potentials have no explicit long-range electrostatics. PET-MAD's energies favour large dipoles more than r²SCAN's do, so it probably exaggerates differences between layers. The slab's free faces can set its gap. The melt's height is fixed by an assumed volume for each oxide, which the added thickness mostly repeats.", "note": "This is one small glass. Its step scatters from glass to glass by 0.6 to 1.2 V, depending on the layer, so only the mean of many is a prediction. A state's shares are as our DFT code divides it among the atoms, and another division would give other shares.", "caution": "Some of these results are doubtful; see the notes after them.", "zero_of_the_shifts": "The blank only adds HfO₂ to HfO₂, which should shift nothing, yet its vacuum step lies 0.26 ± 0.05 V from that of the stack with no layer, for an unknown cause. So the zero of these shifts is unsure by about that much, and those from the blank were mostly more negative than the measured ones.", "threshold_shift_of_all_cells_V": {"mean": -0.48, "standard_error": 0.07, "cells": 128, "mean_from_the_stack_with_no_layer": -0.215}, "r2SCAN": {"vacuum_step_hafnia_less_silica_eV": -1.73, "slab_gap_eV": 3.854, "highest_filled_state_shares": {"Si": 0.01, "O": 0.94, "Hf": 0.02, "Nd": 0.01, "Sm": 0.01}, "lowest_empty_state_shares": {"Si": 0.0, "O": 0.39, "Hf": 0.61, "Nd": 0.0, "Sm": 0.0}, "threshold_shift_V": 0.125, "largest_force_left_eV_per_angstrom": 0.4, "dopants": {"Nd": {"effective_coordination_number": 5.36, "oxygen_bond_angstrom": 2.381, "share_of_its_oxygens_on_Si": 0.44, "share_of_its_oxygens_on_Hf": 0.52}, "Sm": {"effective_coordination_number": 5.19, "oxygen_bond_angstrom": 2.324, "share_of_its_oxygens_on_Si": 0.17, "share_of_its_oxygens_on_Hf": 0.75}}, "Si_O_Si_bridges": 42, "oxygens_on_one_Si": 12, "O_O_bonds": 0}, "structure_from_the_learned_potentials": {"cell_angstrom": [10.5, 10.5, 30.0], "elements": "Si Si O O Si O O Si O Si Si Si O O O O Si Si O O O O Si O O O O O Si O Si O O O O O Si O Si O Si O O O O O O O O O Si O Si Si Si Si O Si O O O O O Si Si O O O O O O Si O Hf O Hf O O O O O O O O O Hf O Hf Hf O O O O O O Hf Hf O Hf Hf O O O O O O Hf Hf O Hf Hf Hf O O Hf O Hf O O Hf O Hf O O Hf Hf O Hf O O O O O O Hf O O O O Hf O Hf O O O O Nd O O O Nd Nd O Nd O Sm Nd O Sm O O O O Nd", "tags": "01100001000110100010110101011010010101101011100000010111000111101101010122212111112121121221121211112112222111212221222222221211222111221122111111111111111111111111", "positions_angstrom": [[4.136, 7.156, 6.663], [1.786, 0.306, 15.66], [7.832, 1.477, 11.175], [8.192, 3.64, 8.981], [0.783, 10.255, 6.315], [3.46, 0.611, 9.347], [5.888, 6.121, 8.881], [9.628, 1.16, 14.006], [10.328, 5.417, 8.259], [1.398, 2.364, 6.808], [1.23, 7.497, 6.234], [6.475, 5.322, 11.739], [8.113, 9.175, 11.05], [1.045, 3.868, 6.384], [3.438, 2.6, 10.802], [9.166, 0.664, 9.18], [3.33, 0.616, 7.739], [4.938, 7.411, 9.278], [1.449, 0.335, 17.25], [4.761, 0.127, 7.2], [4.218, 5.895, 18.317], [6.893, 3.015, 16.294], [5.347, 4.935, 7.859], [3.232, 0.06, 11.953], [4.253, 4.158, 8.768], [6.658, 10.258, 12.949], [7.31, 9.97, 7.416], [1.128, 6.55, 10.361], [8.542, 7.625, 10.943], [4.71, 5.647, 6.543], [7.529, 2.895, 10.386], [0.608, 2.029, 8.189], [0.932, 1.259, 5.679], [1.204, 0.764, 10.427], [3.703, 7.352, 8.221], [5.057, 4.714, 11.222], [5.804, 9.42, 7.484], [5.986, 2.642, 9.949], [0.391, 3.19, 12.171], [8.168, 1.87, 7.034], [0.033, 1.526, 9.623], [9.794, 10.191, 6.911], [2.198, 9.288, 15.241], [2.889, 1.415, 15.33], [1.605, 7.17, 12.888], [0.265, 6.257, 5.79], [1.03, 7.616, 7.863], [5.348, 8.243, 6.416], [2.071, 10.156, 7.333], [5.714, 8.797, 8.988], [7.937, 3.423, 7.407], [10.232, 2.739, 10.708], [8.584, 0.428, 7.658], [2.812, 1.034, 10.766], [4.627, 3.488, 10.198], [0.619, 6.389, 11.907], [6.418, 3.913, 7.231], [10.377, 4.962, 6.697], [2.784, 7.264, 5.806], [4.444, 7.446, 10.802], [9.656, 7.191, 12.092], [7.561, 4.077, 11.564], [9.797, 2.664, 13.332], [0.256, 6.779, 9.028], [7.879, 0.017, 11.958], [7.244, 6.648, 11.178], [2.973, 2.084, 7.11], [9.332, 7.435, 9.534], [0.846, 8.879, 5.463], [0.324, 4.813, 12.172], [8.918, 4.305, 6.452], [5.226, 5.724, 14.714], [3.521, 0.377, 24.472], [10.141, 7.375, 23.009], [6.007, 2.126, 22.709], [3.603, 5.811, 20.173], [6.005, 5.624, 22.716], [2.46, 0.066, 20.117], [9.665, 5.81, 14.901], [4.859, 0.447, 20.866], [1.781, 2.536, 12.602], [7.808, 7.682, 19.476], [0.756, 9.123, 22.717], [8.856, 8.639, 15.947], [0.753, 5.626, 22.722], [8.864, 9.074, 20.396], [7.205, 0.265, 17.303], [2.228, 2.126, 24.101], [0.663, 4.86, 15.998], [8.77, 3.874, 24.478], [8.73, 2.13, 22.513], [4.243, 6.982, 14.521], [8.359, 1.308, 15.002], [3.483, 2.132, 22.517], [1.65, 5.439, 19.989], [10.141, 3.875, 23.006], [3.86, 9.087, 20.302], [0.391, 0.589, 14.823], [8.385, 2.004, 17.038], [6.052, 0.564, 18.931], [6.006, 9.124, 22.714], [1.637, 2.391, 19.905], [9.706, 5.496, 18.716], [3.482, 9.123, 22.52], [3.519, 3.875, 24.475], [8.728, 5.624, 22.521], [2.227, 5.624, 24.106], [8.445, 5.796, 20.269], [6.327, 5.942, 15.92], [0.571, 3.96, 19.192], [2.227, 9.124, 24.104], [8.634, 1.985, 20.402], [8.77, 0.378, 24.468], [8.768, 7.375, 24.479], [7.476, 9.123, 24.102], [4.288, 3.91, 20.677], [10.144, 0.375, 23.0], [6.328, 3.874, 24.527], [3.478, 5.624, 22.519], [7.478, 2.126, 24.098], [3.518, 7.374, 24.474], [4.894, 0.376, 23.003], [6.331, 0.377, 24.527], [1.078, 3.873, 24.533], [0.827, 0.514, 19.105], [7.476, 5.624, 24.104], [7.527, 0.172, 20.296], [3.527, 2.018, 20.374], [1.081, 0.376, 24.527], [1.078, 7.377, 24.537], [6.328, 7.376, 24.53], [6.86, 4.992, 19.646], [9.954, 7.374, 20.9], [10.012, 0.477, 20.868], [4.89, 3.875, 23.002], [8.73, 9.121, 22.519], [9.555, 3.834, 20.795], [9.592, 3.454, 16.273], [0.756, 2.127, 22.714], [4.891, 7.373, 23.003], [5.327, 9.23, 15.808], [3.267, 2.885, 14.066], [4.708, 7.346, 20.932], [2.652, 7.875, 19.292], [1.547, 4.012, 17.564], [5.058, 9.31, 18.694], [5.605, 4.125, 17.909], [5.037, 2.09, 13.759], [4.453, 4.358, 14.998], [7.313, 2.366, 18.912], [3.68, 8.445, 12.623], [8.097, 4.255, 14.587], [1.205, 6.829, 16.632], [3.615, 7.937, 16.676], [9.841, 1.997, 18.703], [0.657, 7.217, 18.789], [0.006, 8.027, 14.718], [4.587, 1.933, 18.662], [6.075, 0.621, 14.831], [6.261, 5.568, 13.352], [10.255, 9.274, 18.935], [9.296, 0.084, 12.844], [1.811, 4.227, 14.664], [7.099, 8.161, 16.987]]}, "structure_after_r2SCAN": {"cell_angstrom": [10.5, 10.5, 30.0], "elements": "Si Si O O Si O O Si O Si Si Si O O O O Si Si O O O O Si O O O O O Si O Si O O O O O Si O Si O Si O O O O O O O O O Si O Si Si Si Si O Si O O O O O Si Si O O O O O O Si O Hf O Hf O O O O O O O O O Hf O Hf Hf O O O O O O Hf Hf O Hf Hf O O O O O O Hf Hf O Hf Hf Hf O O Hf O Hf O O Hf O Hf O O Hf Hf O Hf O O O O O O Hf O O O O Hf O Hf O O O O Nd O O O Nd Nd O Nd O Sm Nd O Sm O O O O Nd", "tags": "01100001000110100010110101011010010101101011100000010111000111101101010122212111112121121221121211112112222111212221222222221211222111221122111111111111111111111111", "positions_angstrom": [[4.136, 7.156, 6.663], [1.729, 0.68, 15.463], [7.889, 1.601, 11.132], [8.192, 3.64, 8.981], [0.783, 10.255, 6.315], [3.46, 0.611, 9.347], [5.888, 6.121, 8.881], [9.512, 1.36, 13.837], [10.328, 5.417, 8.259], [1.398, 2.364, 6.808], [1.23, 7.497, 6.234], [6.37, 5.465, 11.686], [8.042, 9.282, 10.928], [1.045, 3.868, 6.384], [3.371, 2.64, 10.734], [9.166, 0.664, 9.18], [3.33, 0.616, 7.739], [4.938, 7.411, 9.278], [1.358, 0.918, 17.016], [4.761, 0.127, 7.2], [3.983, 6.397, 17.964], [6.952, 3.757, 15.89], [5.347, 4.935, 7.859], [3.225, 0.178, 11.984], [4.253, 4.158, 8.768], [6.557, 10.422, 12.781], [7.31, 9.97, 7.416], [1.115, 6.616, 10.37], [8.49, 7.737, 10.843], [4.71, 5.647, 6.543], [7.494, 3.0, 10.382], [0.608, 2.029, 8.189], [0.932, 1.259, 5.679], [1.177, 0.79, 10.451], [3.703, 7.352, 8.221], [4.974, 4.785, 11.215], [5.804, 9.42, 7.484], [5.957, 2.696, 9.992], [0.35, 3.364, 12.018], [8.168, 1.87, 7.034], [0.025, 1.545, 9.606], [9.794, 10.191, 6.911], [2.056, 9.628, 15.129], [2.902, 1.698, 15.034], [1.514, 7.347, 12.841], [0.265, 6.257, 5.79], [1.03, 7.616, 7.863], [5.348, 8.243, 6.416], [2.071, 10.156, 7.333], [5.714, 8.797, 8.988], [7.937, 3.423, 7.407], [10.282, 2.863, 10.561], [8.584, 0.428, 7.658], [2.794, 1.075, 10.747], [4.589, 3.526, 10.214], [0.518, 6.542, 11.888], [6.418, 3.913, 7.231], [10.377, 4.962, 6.697], [2.784, 7.264, 5.806], [4.463, 7.43, 10.803], [9.606, 7.422, 12.021], [7.491, 4.217, 11.542], [9.697, 2.793, 13.071], [0.256, 6.779, 9.028], [7.822, 0.111, 11.847], [7.21, 6.752, 11.121], [2.973, 2.084, 7.11], [9.313, 7.459, 9.471], [0.846, 8.879, 5.463], [0.097, 4.978, 12.1], [8.918, 4.305, 6.452], [5.17, 6.046, 14.652], [3.19, 1.043, 24.079], [9.81, 8.04, 22.616], [5.676, 2.791, 22.316], [3.332, 6.397, 19.796], [5.674, 6.29, 22.323], [2.168, 0.752, 19.836], [9.643, 6.232, 14.544], [4.58, 1.084, 20.45], [1.736, 2.807, 12.53], [7.538, 8.341, 19.051], [0.425, 9.789, 22.323], [9.143, 8.697, 16.262], [0.423, 6.291, 22.329], [8.57, 9.75, 20.018], [6.907, 0.831, 16.91], [1.897, 2.792, 23.708], [0.655, 5.278, 15.584], [8.439, 4.54, 24.084], [8.4, 2.796, 22.12], [4.112, 7.196, 14.278], [8.22, 1.588, 14.775], [3.152, 2.798, 22.124], [1.392, 6.159, 19.554], [9.81, 4.541, 22.613], [3.518, 9.719, 19.827], [0.321, 0.891, 14.623], [8.227, 2.559, 16.672], [5.772, 1.176, 18.537], [5.675, 9.79, 22.32], [1.377, 3.082, 19.592], [9.411, 6.088, 18.303], [3.151, 9.789, 22.127], [3.188, 4.54, 24.082], [8.397, 6.29, 22.127], [1.896, 6.289, 23.712], [8.214, 6.427, 19.883], [6.115, 6.568, 15.885], [0.337, 4.66, 18.845], [1.896, 9.789, 23.711], [8.338, 2.666, 20.009], [8.439, 1.043, 24.074], [8.437, 8.04, 24.086], [7.145, 9.789, 23.708], [4.049, 4.546, 20.35], [9.813, 1.041, 22.607], [5.998, 4.539, 24.133], [3.148, 6.29, 22.126], [7.147, 2.792, 23.704], [3.187, 8.04, 24.081], [4.563, 1.041, 22.609], [6.0, 1.042, 24.134], [0.748, 4.539, 24.14], [0.572, 1.226, 18.79], [7.145, 6.289, 23.711], [7.241, 0.838, 19.909], [3.27, 2.667, 19.983], [0.75, 1.042, 24.134], [0.747, 8.043, 24.143], [5.997, 8.041, 24.136], [6.64, 5.612, 19.272], [9.62, 8.046, 20.511], [9.701, 1.175, 20.513], [4.559, 4.54, 22.608], [8.399, 9.787, 22.125], [9.299, 4.501, 20.43], [9.634, 3.75, 15.768], [0.425, 2.792, 22.32], [4.56, 8.038, 22.61], [5.205, 9.508, 15.474], [3.249, 3.293, 13.901], [4.334, 8.003, 20.532], [2.359, 8.61, 18.672], [1.365, 4.508, 17.251], [4.809, 9.892, 18.302], [5.467, 4.669, 17.518], [4.982, 2.643, 13.371], [4.448, 4.681, 15.116], [7.04, 2.969, 18.482], [3.556, 8.5, 12.499], [8.244, 4.574, 14.113], [1.192, 7.218, 16.141], [3.485, 8.257, 16.434], [9.59, 2.685, 18.35], [0.21, 7.981, 18.071], [-0.068, 8.434, 14.48], [4.336, 2.6, 18.266], [5.804, 0.974, 14.565], [6.2, 5.763, 13.309], [9.933, 10.065, 18.601], [9.206, 0.132, 12.807], [1.91, 4.772, 14.287], [6.968, 8.661, 16.734]]}, "notes_on_the_results": {"known_limit": "Where our DFT code holds a lanthanide's 4f shell in the core, it uses pslibrary's PAW files with an added f projector. That projector was set by agreement with VASP, so a repeat in VASP isn't wholly independent. "}, "run_times": ["melt and quench of 2 cells with the learned potential PET-MAD, 64 runs (164 atoms): 2,916 to 4,838 s each on 4 vCPUs (AMD EPYC, Intel Xeon).", "r²SCAN relaxation in our DFT code, 128 runs (164 atoms): 154 to 1,115 s each on 16 vCPUs (AMD EPYC, Intel Xeon).", "HSE06 single point in our DFT code, 4 runs (164 atoms): 474 to 1,267 s each on 16 vCPUs (AMD EPYC, Intel Xeon)."]}